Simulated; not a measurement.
{"formula": "Sr3Pd7Sb2", "space_group": "P2/m", "property": "band gap", "method": {"name": "HSE06, without phonons or spin–orbit coupling, but for the values that name the coupling", "program": "dft", "known_error": "In our tests HSE06 closed several narrow gaps, of up to 0.3 eV, and an optical one of 0.75 eV. A zero can also be false where the real crystal has a lower symmetry."}, "structure": {"cell": {"a": 5.115, "b": 4.485, "c": 11.907, "beta": 96.53}, "sites": [["Sr", "1a", 0, 0, 0], ["Sr", "2m", 0.2211, 0, 0.3642], ["Pd", "1e", 0.5, 0.5, 0], ["Pd", "2m", 0.4639, 0, 0.8556], ["Pd", "2n", 0.2123, 0.5, 0.1806], ["Pd", "2n", 0.2705, 0.5, 0.5518], ["Sb", "2n", 0.2637, 0.5, 0.7716]], "relaxed_in": "r²SCAN", "starting_structure": "a calculated one from the Alexandria database"}, "values": {"band_gap_eV": 0.0, "band_gap_with_spin_orbit_eV": 0.0}, "ground_state": {"method": "r²SCAN", "program": "dft", "energy_above_hull_meV_per_atom": 65, "band_gap_eV": 0.0, "band_gap_with_spin_orbit_eV": 0.0, "magnetic_order": "none"}, "notes_on_the_results": {"notes": ["When HSE06 is made self-consistent with spin–orbit coupling, there is still no gap."]}, "run_times": {"this_property": ["HSE06 single point with band energies (12 atoms, 60 k-points, bands at 11 k-points): 68 s on 16 vCPUs (Intel Xeon).", "r²SCAN+SOC single point with band energies (12 atoms, 100 k-points, with a search for the band edges over many further k-points): 39 s on 16 vCPUs (Intel Xeon).", "HSE06+SOC single point with band energies (12 atoms, 60 k-points, bands at 3 k-points): 11 min on 16 vCPUs (Intel Xeon).", "Together these used 3.4 vCPU-hours."]}}